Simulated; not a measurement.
{"property": "hyperfine couplings of a paramagnetic defect, as ESR and ENDOR would see them", "host": "4H-SiC", "formula": "SiC", "defect": "Be on a site of Si next to N on a site of C", "symbol": "Be_Si–N_C", "charge": 0, "spin_S": "1/2", "lies_on": "the hexagonal site of C and the hexagonal site of Si", "method": "Every coupling is calculated by DFT, and not measured, in the plane-wave PAW program VASP 6.6.1 (a patched build), with the tensors as in Szász, Hornos, Marsman and Gali (Phys. Rev. B 88, 075202). Each is under its method's name: the screened hybrid HSE06; DD-PBE0, an unscreened hybrid with a share of 1/ε∞ = 0.151 of exact exchange (with ε∞ from r²SCAN in our DFT code); the meta-GGA r²SCAN; or the GGA PBEsol. With less exact exchange a trapped carrier tends to spread further. The cell has 160 sites, on r²SCAN's lattice from our DFT code, with the Γ point alone, a cutoff of 400 eV and the PAW files Be_sv, C, N and Si_GW. The starting structure and the spin came from an earlier search over sites, shapes and spins, in r²SCAN and HSE06 in our DFT code. HSE06 relaxed it at that spin, aiming at forces under 0.05 eV/Å. Each method was then made self-consistent at that one structure and spin, from HSE06's orbitals. To show the one k-point's error, which is probably smaller in the hybrids, PBEsol was also run on a 2×2×2 Monkhorst–Pack mesh. The contact term includes VASP's perturbative term for the core's polarisation at C and N, which VASP finds with a GGA's potential in every method. It leaves out the frozen core's polarisation at Si. The calculation is scalar-relativistic, with no spin–orbit coupling, and so has no g shift and no orbital term. It has no vibrations either. Nuclear spins, moments and abundances are from EasySpin's table, after Stone (IAEA INDC(NDS)-0658 and 0650).", "lab_check": "For nuclei other than transition-metal guests' own, the method passed its check against 73 measured couplings of 45 centres: HSE06's median error in a coupling's size was 7%, with 65 within 30%. DD-PBE0's was 7%, r²SCAN's 10% and PBEsol's 19%. HSE06's median error in 16 measured quadrupole couplings' sizes was 8%, and 58 of 71 centres had the point group of their source's model. Signs weren't checked, and many of the measured values were read from abstracts or from others' tables. Another 8 measured centres have no finished calculation.", "known_error": "In tests in HSE06 on a few centres, the largest coupling of the atom with the most spin changed by up to 7% in a cell twice as large (5 centres, in SiC, AlN, Si₃N₄ and HfO₂), by up to 3% with a higher cutoff and finer grids (9 centres), and by under 1% when relaxed further (10). In the first two of those tests, weaker couplings changed by up to 11% and 6%. All of those were at the Γ point. For five more centres in smaller cells of InGaZnO₄, In₂O₃ and ZnO, three of them at a mean-value point, the higher cutoff and finer grids changed none by over 4%. In narrower gaps the spin reaches further, and the errors are larger: for Se⁺ in Si, in PBEsol, 512 sites on a mesh changed the nearest Si's coupling by about 20%, and a weaker one by over a factor of two. Each PAW file was tested on a few small radicals or free ions, against all-electron X2C in PySCF in the same functional, with the coupling's operator by our own code. Each isotope below has VASP's error in a for the worst test with s-like spin, and for the worst with pure p or d spin, whose a comes from polarisation alone, where there was such a test. Those errors are percentages of the all-electron HSE06 value, and a positive one lies on the side away from zero. With p or d spin, much of r²SCAN's and PBEsol's difference from HSE06 in a is this error in the core's treatment, so b and the atoms' spins compare the functionals more fairly. The field gradients weren't tested in that way. Quadrupole couplings of B, Zn, Ga, Ge and In may be somewhat off. Searching 61 defects again, with three times the random moves, found a lower state at 7 of their 183 stable charges (4%).", "definitions": "Couplings are for H = S·A·I, with the state's whole spin S, and include the sign of the isotope's magnetic moment. The isotropic part a is the contact term. The axial part b is half of the dipolar principal value of largest size, so an axial tensor has a + 2b along its axis and a − b across it. At g = 2, 28.0 MHz splits a line by 1 mT. Vzz is the electric field gradient's principal value of largest size, and η is |Vxx − Vyy|/|Vzz|. In the methods other than HSE06, b and Vzz are from the principal values whose axes lie nearest to HSE06's. An atom's spin is the net spin, in electrons, of all the space that is nearer to it than to any other atom, so a vacancy's is shared among its neighbours. The parts by angular momentum are those within its PAW sphere, which misses much of a diffuse orbital and can take in some of a neighbour's. Places are in Å from the defect's middle. They and the axes are in the Cartesian frame of the primitive cell below. A small v is a vacancy.", "notes": ["The quadrupole coupling of Be may be somewhat too large, through its PAW file.", "In r²SCAN the a of Be is a little rough. "], "structure_in_HSE06": {"in_words": "One Be lies on a 4-fold site of Si, with 3 C at 1.81 to 2.22 Å and 1 N at 1.89 Å. One N lies on a 4-fold site of C, with 3 Si at 1.85 Å and 1 Be at 1.89 Å. Those two atoms are 1.89 Å apart.", "atoms_as_element_x_y_z_spin": ["Be 0.00 -0.09 -0.94 0.06", "N 0.00 0.09 0.94 0.01", "C -1.53 -0.77 -1.62 0.06", "C 1.54 -0.77 -1.62 0.06", "Si 0.00 1.85 1.50 0.00", "Si 1.53 -0.78 1.50 0.00", "Si -1.53 -0.78 1.50 0.00", "C 0.00 2.00 -1.69 0.52"]}, "spin_on_all_atoms_by_element": {"HSE06": {"Be": 0.06, "C": 0.89, "N": 0.01, "Si": 0.04}, "DD-PBE0": {"Be": 0.06, "C": 0.88, "N": 0.01, "Si": 0.05}, "r²SCAN": {"Be": 0.06, "C": 0.9, "N": 0.01, "Si": 0.04}, "PBEsol": {"Be": 0.06, "C": 0.86, "N": 0.01, "Si": 0.08}, "PBEsol on the mesh": {"Be": 0.06, "C": 0.85, "N": 0.01, "Si": 0.08}}, "isotopes": {"⁹Be": {"I": "3/2", "γ/2π_MHz/T": -5.983, "Q_barn": 0.0529, "natural_abundance_percent": 100.0, "tests_on_radicals": {"with s-like spin": {"all_electron_a_in_HSE06_MHz": -180, "VASP's_error_percent": {"HSE06": 0, "r²SCAN": -8, "PBEsol": 1}}, "VASP's_error_in_b_in_HSE06_percent": -4}}, "¹⁴N": {"I": "1", "γ/2π_MHz/T": 3.078, "Q_barn": 0.02044, "natural_abundance_percent": 99.632, "tests_on_radicals": {"with s-like spin": {"all_electron_a_in_HSE06_MHz": 127, "VASP's_error_percent": {"HSE06": 2, "r²SCAN": 13, "PBEsol": 5}}, "with pure p spin": {"all_electron_a_in_HSE06_MHz": 26.2, "VASP's_error_percent": {"HSE06": 6, "r²SCAN": 67, "PBEsol": 22}}, "VASP's_error_in_b_in_HSE06_percent": 3}}, "¹³C": {"I": "1/2", "γ/2π_MHz/T": 10.708, "natural_abundance_percent": 1.07, "tests_on_radicals": {"with s-like spin": {"all_electron_a_in_HSE06_MHz": 288, "VASP's_error_percent": {"HSE06": 1, "r²SCAN": 9, "PBEsol": 5}}, "with pure p spin": {"all_electron_a_in_HSE06_MHz": 83.2, "VASP's_error_percent": {"HSE06": 5, "r²SCAN": 40, "PBEsol": 19}}, "VASP's_error_in_b_in_HSE06_percent": 3}}, "²⁹Si": {"I": "1/2", "γ/2π_MHz/T": -8.465, "natural_abundance_percent": 4.6832, "tests_on_radicals": {"with s-like spin": {"all_electron_a_in_HSE06_MHz": -416, "VASP's_error_percent": {"HSE06": 1, "r²SCAN": -5, "PBEsol": 2}}, "with pure p spin": {"all_electron_a_in_HSE06_MHz": -145, "VASP's_error_percent": {"HSE06": 3, "r²SCAN": -15, "PBEsol": 8}}, "VASP's_error_in_b_in_HSE06_percent": -1}}}, "about_the_shells": "No symmetry was imposed on the runs. The approximate point group has those of the crystal's operations that keep the nearby atoms within 0.07 Å (0.2 Å in a flexible network, if its bonds match), and the main spins and their couplings within 15%, in HSE06 or on a mesh if one was run. Spins and tensors are averaged over it, since the supercell and its k-point often have less symmetry than the defect. Where they split like nuclei by more than that, the group found is too low. A shell is the nuclei of one element that lie about as far from the defect's middle and whose principal values match within about 5% of the largest, by symmetry or by chance. Its values are their mean, and its place, neighbours and axis are those of one of them. Only the defect's own atoms, those with the most spin and the most strongly coupled are given, and none that lies nearly as close to the defect's image in the next cell. The values are for one frozen structure, whose spin can be gathered on fewer atoms than ESR finds. A real centre that hops or tunnels between like distortions shows their average, and one on another of the host's sites may differ.", "approximate_point_group": "Cs", "shells": [{"nucleus": "⁹Be", "count": 1, "role": "the defect's own", "place_Å": "0.00 -0.09 -0.94", "from_the_nearest_atom_with_the_most_spin_Å": 2.22, "neighbours": "2 C at 1.81 to 1.82 Å and 1 N at 1.89 Å", "spin_on_each_atom": {"HSE06": 0.064, "DD-PBE0": 0.062, "r²SCAN": 0.056, "PBEsol": 0.055, "PBEsol on the mesh": 0.06}, "spin_in_its_sphere_in_HSE06": {"s": -0.002, "p": 0.028}, "isotropic_a_MHz": {"HSE06": 4.12, "DD-PBE0": 3.04, "r²SCAN": 4.54, "PBEsol": 0.96, "PBEsol on the mesh": 0.66}, "axial_b_MHz": {"HSE06": -1.67, "DD-PBE0": -1.53, "r²SCAN": -1.5, "PBEsol": -1.18, "PBEsol on the mesh": -1.29}, "principal_values_in_HSE06_MHz": [5.88, 5.68, 0.79], "axis_of_b_in_HSE06": "0.00 0.99 -0.14", "quadrupole_coupling_eQVzz/h_MHz": {"HSE06": 1.34, "DD-PBE0": 1.28, "r²SCAN": 1.25, "PBEsol": 1.12, "PBEsol on the mesh": 1.15}, "η_in_HSE06": 0.93}, {"nucleus": "¹⁴N", "count": 1, "role": "the defect's own", "place_Å": "0.00 0.09 0.94", "from_the_nearest_atom_with_the_most_spin_Å": 3.25, "neighbours": "3 Si at 1.85 Å and 1 Be at 1.89 Å", "spin_on_each_atom": {"HSE06": 0.009, "DD-PBE0": 0.009, "r²SCAN": 0.009, "PBEsol": 0.009, "PBEsol on the mesh": 0.009}, "spin_in_its_sphere_in_HSE06": {"p": 0.006}, "isotropic_a_MHz": {"HSE06": 0.23, "DD-PBE0": 0.1, "r²SCAN": 0.77, "PBEsol": -0.07, "PBEsol on the mesh": -0.07}, "core's_part_of_a_in_HSE06_MHz": -0.47, "axial_b_MHz": {"HSE06": 0.59, "DD-PBE0": 0.58, "r²SCAN": 0.59, "PBEsol": 0.53, "PBEsol on the mesh": 0.56}, "principal_values_in_HSE06_MHz": [1.42, -0.41, -0.33], "axis_of_b_in_HSE06": "0.00 0.79 -0.61", "quadrupole_coupling_eQVzz/h_MHz": {"HSE06": -1.17, "DD-PBE0": -1.16, "r²SCAN": -1.19, "PBEsol": -1.11, "PBEsol on the mesh": -1.17}, "η_in_HSE06": 0.08}, {"nucleus": "¹³C", "count": 1, "role": "the one with the most spin in HSE06", "place_Å": "0.00 2.00 -1.69", "neighbours": "3 Si at 1.86 Å", "spin_on_each_atom": {"HSE06": 0.519, "DD-PBE0": 0.474, "r²SCAN": 0.482, "PBEsol": 0.365, "PBEsol on the mesh": 0.383}, "spin_in_its_sphere_in_HSE06": {"s": 0.018, "p": 0.271}, "isotropic_a_MHz": {"HSE06": 62.3, "DD-PBE0": 53.1, "r²SCAN": 91.9, "PBEsol": 38.0, "PBEsol on the mesh": 41.8}, "core's_part_of_a_in_HSE06_MHz": -54.8, "axial_b_MHz": {"HSE06": 47.9, "DD-PBE0": 44.2, "r²SCAN": 46.2, "PBEsol": 33.5, "PBEsol on the mesh": 35.0}, "principal_values_in_HSE06_MHz": [158, 14.5, 14.4], "axis_of_b_in_HSE06": "0.00 0.97 -0.26"}, {"nucleus": "²⁹Si", "count": 2, "place_Å": "-1.56 2.75 -1.01", "from_the_nearest_atom_with_the_most_spin_Å": 1.86, "neighbours": "4 C at 1.86 to 1.91 Å", "spin_on_each_atom": {"HSE06": 0.007, "DD-PBE0": 0.008, "r²SCAN": 0.004, "PBEsol": 0.01, "PBEsol on the mesh": 0.011}, "spin_in_its_sphere_in_HSE06": {"s": -0.003, "p": -0.004, "d": 0.009}, "isotropic_a_MHz": {"HSE06": 25.5, "DD-PBE0": 22.3, "r²SCAN": 23.4, "PBEsol": 14.9, "PBEsol on the mesh": 13.6}, "axial_b_MHz": {"HSE06": -1.24, "DD-PBE0": -1.21, "r²SCAN": -1.15, "PBEsol": -1.01, "PBEsol on the mesh": -0.88}, "principal_values_in_HSE06_MHz": [27.6, 25.9, 23.0], "axis_of_b_in_HSE06": "0.82 -0.50 -0.29"}, {"nucleus": "¹³C", "count": 2, "place_Å": "-1.53 -0.77 -1.62", "from_the_nearest_atom_with_the_most_spin_Å": 3.17, "neighbours": "1 Be at 1.81 Å and 3 Si at 1.85 to 1.87 Å", "spin_on_each_atom": {"HSE06": 0.061, "DD-PBE0": 0.064, "r²SCAN": 0.065, "PBEsol": 0.066, "PBEsol on the mesh": 0.062}, "spin_in_its_sphere_in_HSE06": {"s": 0.003, "p": 0.036}, "isotropic_a_MHz": {"HSE06": 13.7, "DD-PBE0": 12.0, "r²SCAN": 18.1, "PBEsol": 8.99, "PBEsol on the mesh": 10.7}, "core's_part_of_a_in_HSE06_MHz": -7.22, "axial_b_MHz": {"HSE06": 6.69, "DD-PBE0": 6.99, "r²SCAN": 7.11, "PBEsol": 6.89, "PBEsol on the mesh": 6.32}, "principal_values_in_HSE06_MHz": [27.1, 7.17, 6.82], "axis_of_b_in_HSE06": "0.46 0.89 0.06"}, {"nucleus": "²⁹Si", "count": 1, "place_Å": "0.00 1.87 -3.55", "from_the_nearest_atom_with_the_most_spin_Å": 1.86, "neighbours": "4 C at 1.86 to 1.89 Å", "spin_on_each_atom": {"HSE06": 0.001, "DD-PBE0": 0.002, "r²SCAN": -0.001, "PBEsol": 0.005, "PBEsol on the mesh": 0.005}, "spin_in_its_sphere_in_HSE06": {"s": -0.003, "p": -0.007, "d": 0.008}, "isotropic_a_MHz": {"HSE06": 24.2, "DD-PBE0": 21.3, "r²SCAN": 22.6, "PBEsol": 15.1, "PBEsol on the mesh": 15.6}, "axial_b_MHz": {"HSE06": 0.38, "DD-PBE0": 0.29, "r²SCAN": 0.4, "PBEsol": -0.2, "PBEsol on the mesh": -0.3}, "principal_values_in_HSE06_MHz": [24.9, 24.1, 23.5], "axis_of_b_in_HSE06": "0.00 1.00 0.02"}, {"nucleus": "¹³C", "count": 2, "place_Å": "-1.54 4.54 -1.64", "from_the_nearest_atom_with_the_most_spin_Å": 2.98, "neighbours": "4 Si at 1.89 to 1.91 Å", "spin_on_each_atom": {"HSE06": 0.056, "DD-PBE0": 0.057, "r²SCAN": 0.058, "PBEsol": 0.056, "PBEsol on the mesh": 0.052}, "spin_in_its_sphere_in_HSE06": {"s": 0.003, "p": 0.034}, "isotropic_a_MHz": {"r²SCAN": 14.6, "PBEsol": 7.36, "PBEsol on the mesh": 10.4}, "core's_part_of_a_in_HSE06_MHz": -6.9, "axial_b_MHz": {"HSE06": 6.3, "DD-PBE0": 6.41, "r²SCAN": 6.59, "PBEsol": 6.12, "PBEsol on the mesh": 5.49}, "principal_values_in_HSE06_MHz": [23.8, 5.04, 4.81], "axis_of_b_in_HSE06": "-0.27 0.95 -0.14"}, {"nucleus": "¹³C", "count": 1, "place_Å": "0.00 3.66 -4.16", "from_the_nearest_atom_with_the_most_spin_Å": 2.98, "neighbours": "4 Si at 1.88 to 1.89 Å", "spin_on_each_atom": {"HSE06": 0.037, "DD-PBE0": 0.038, "r²SCAN": 0.039, "PBEsol": 0.039, "PBEsol on the mesh": 0.043}, "spin_in_its_sphere_in_HSE06": {"s": 0.002, "p": 0.022}, "isotropic_a_MHz": {"HSE06": 8.49, "DD-PBE0": 7.32, "r²SCAN": 10.4, "PBEsol": 5.45, "PBEsol on the mesh": 6.84}, "core's_part_of_a_in_HSE06_MHz": -4.47, "axial_b_MHz": {"HSE06": 4.19, "DD-PBE0": 4.28, "r²SCAN": 4.45, "PBEsol": 4.22, "PBEsol on the mesh": 4.57}, "principal_values_in_HSE06_MHz": [16.9, 4.46, 4.15], "axis_of_b_in_HSE06": "0.00 0.84 -0.54"}], "agreement_between_methods": {"about": "Each is against HSE06. The overlap is 1 − Σ|s − s′|/Σ(|s| + |s′|) over all atoms, and is 1 where their spins are the same. The counts and the mean are over the shells above that have a principal value of 5 MHz or more in HSE06, and the mean is of the changes' sizes, in the principal value whose axis lies nearest to that of HSE06's largest.", "DD-PBE0": {"overlap_of_the_atoms'_spins": 0.95, "shells_with_the_same_sign_of_a": "7 of 7", "same_strongest_shell": true, "mean_change_in_the_largest_principal_value_percent": 10}, "r²SCAN": {"overlap_of_the_atoms'_spins": 0.95, "shells_with_the_same_sign_of_a": "7 of 7", "same_strongest_shell": true, "mean_change_in_the_largest_principal_value_percent": 12}, "PBEsol": {"overlap_of_the_atoms'_spins": 0.84, "shells_with_the_same_sign_of_a": "7 of 7", "same_strongest_shell": true, "mean_change_in_the_largest_principal_value_percent": 33}}, "host_crystal": {"space_group": "P6_3mc", "primitive_cell_Å": ["3.0779 0.0000 0.0000", "-1.5390 2.6655 0.0000", "0.0000 0.0000 10.0772"], "supercell_matrix": [[0, 4, 0], [2, -1, -1], [-5, -2, 0]], "nearest_image_Å": 12.3}, "run_times": ["a rough start in PBEsol or PBEsol+U, an HSE06 relaxation, and the couplings in HSE06 and then in the three other methods, and in PBEsol on a mesh, in VASP (160 atoms): 7,510 s on 16 vCPUs (AMD EPYC)."]}